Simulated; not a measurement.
{"formula": "TlNiInCl6", "space_group": "P312", "property": "magnetic ground state among collinear orders", "method": {"name": "r²SCAN+U+rVV10 (U = 2.4 eV on Ni)", "program": "dft", "known_error": "On oxides and halides with a U in our tests, it told rightly whether a magnet has a net moment or is an antiferromagnet in 158 of 184, missed measured ordered moments by 0.3 μB on average, and gave an order to 10 of 11 that really have none. Its competing phases and elements may have used any of our builds. Put on one zero, their energies agreed within 0.13 meV per atom in nine of ten, but about one magnetic run in fifty ended in another state."}, "notes": ["The moments are spins alone, and a site's is that within a sphere whose radius is about 0.4 of its atom's shortest bond.", "The values with spin–orbit coupling rest on a further run, with no atom moved and the spins started along c. All the others leave it out.", "In our tests on five chlorides and bromides, the gap in r²SCAN with a U was up to 1.5 eV too narrow.", "The nearest spins form triangles, whose three spins can't all be opposed. So a non-collinear order, which this search leaves out, may be lower."], "caution": "Some of these results are doubtful; see the notes after them.", "values": {"magnetic_order": "antiferromagnetic", "kind_of_order_is_decided_in_this_method": true, "net_moment_μB_per_formula_unit": 0.0, "site_moments_μB": {"Ni": [1.68, -1.68], "Cl": [0.04, -0.04]}, "with_spin_orbit": {"sizes_of_spin_moments_μB": {"Ni": 1.68}}, "without_it_on_the_same_k_points": {"sizes_of_spin_moments_μB": {"Ni": 1.68}}, "list_of_orders": [{"order": "the ground state's order (spins opposed in 2/3 of the Ni–Ni pairs at 6.38 Å and all at 7.03 Å)", "energy_meV_per_magnetic_atom": -0.6}, {"order": "spins opposed in none of the Ni–Ni pairs at 6.38 Å and all at 7.03 Å", "energy_meV_per_magnetic_atom": -0.5}, {"order": "spins opposed in 2/3 of the Ni–Ni pairs at 6.38 Å and none at 7.03 Å", "energy_meV_per_magnetic_atom": -0.3}, {"order": "parallel spins", "energy_meV_per_magnetic_atom": 0}]}, "structure": {"cell": {"a": 6.38, "c": 7.031}, "sites": [["Tl", "1a", 0, 0, 0], ["Ni", "1d", "1/3", "2/3", 0.5], ["In", "1f", "2/3", "1/3", 0.5], ["Cl", "6l", 0.013, 0.3733, 0.7004]], "relaxed_in": "r²SCAN+U+rVV10 (U = 2.4 eV on Ni)", "starting_structure": "a calculated one from the Alexandria database"}, "ground_state": {"method": "r²SCAN+U+rVV10", "program": "dft", "energy_above_hull_meV_per_atom": 28}, "notes_on_the_results": {"notes": ["By their coarse meshes of k-points, the list's energies can be several meV off.", "The lowest orders that were compared lie within 1 meV per magnetic atom of each other, so in this method the crystal would order only below about 10 K, if at all, unless other pairs of spins couple more strongly.", "Spins are opposed in 2/3 of the Ni–Ni pairs at 6.38 Å and in all at 7.03 Å. The spins form alternating (101) layers, 4.3 Å apart. With its spins parallel, the net moment is 2.00 μB per formula unit, which counts the spin outside the spheres too.", "This is the lowest state found from five collinear starts. The list's distances and energies, per Ni, are from rougher runs with fewer k-points, on the structure relaxed from parallel spins. With the full k-points, and relaxed only where that promised a gain, this state lies 0.6 meV per Ni below parallel spins. Relaxing this order promised next to no gain, so its structure is the one to which the parallel start relaxed. The list leaves out the state without moments, which lies at +2311."]}}